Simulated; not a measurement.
{"formula": "C8H22MnSi2", "space_group": "P-1", "property": "altermagnetism and spin splitting", "method": {"name": "r²SCAN+rVV10", "program": "dft", "known_error": "Its classing of a given order agreed with a second analysis for all 137 antiferromagnets in our tests, so it is as sure as the calculated order and structure."}, "notes": ["The remaining notes are on the crystal's structure and ground state.", "Without a U, the gap in r²SCAN+rVV10 of a compound with moments on an open d shell can be several times too narrow.", "r²SCAN+rVV10 can choose the wrong magnetic order, or give one to a crystal that really has none."], "values": {"is_altermagnet": false, "largest_spin_moment_within_a_sphere_μB": 3.9}, "structure": {"cell": {"a": 5.555, "b": 10.14, "c": 10.914, "alpha": 106.69, "beta": 101.99, "gamma": 91.19}, "sites": [["Mn", "2i", 0.2487, 0.4788, 0.4992], ["Si", "2i", 0.0421, 0.2132, 0.2344], ["Si", "2i", 0.4356, 0.3197, 0.724], ["C", "2i", 0.0622, 0.6595, 0.6272], ["C", "2i", 0.1911, 0.2965, 0.1327], ["C", "2i", 0.2324, 0.1555, 0.6365], ["C", "2i", 0.231, 0.9032, 0.8784], ["C", "2i", 0.268, 0.101, 0.2984], ["C", "2i", 0.262, 0.442, 0.8302], ["C", "2i", 0.297, 0.7214, 0.1607], ["C", "2i", 0.4508, 0.6048, 0.3946], ["H", "2i", 0.0674, 0.1691, 0.5683], ["H", "2i", 0.0838, 0.3753, 0.1027], ["H", "2i", 0.0833, 0.4574, 0.7745], ["H", "2i", 0.1278, 0.7295, 0.578], ["H", "2i", 0.1712, 0.1156, 0.709], ["H", "2i", 0.1796, 0.97, 0.9655], ["H", "2i", 0.2314, 0.6292, 0.6834], ["H", "2i", 0.1944, 0.05, 0.36], ["H", "2i", 0.2096, 0.2178, 0.0433], ["H", "2i", 0.2277, 0.3992, 0.9068], ["H", "2i", 0.1925, 0.6262, 0.0946], ["H", "2i", 0.1698, 0.7843, 0.2116], ["H", "2i", 0.3069, 0.9694, 0.8299], ["H", "2i", 0.3326, 0.076, 0.5818], ["H", "2i", 0.3077, 0.0205, 0.2159], ["H", "2i", 0.286, 0.54, 0.3272], ["H", "2i", 0.3803, 0.8447, 0.9119], ["H", "2i", 0.3758, 0.344, 0.1855], ["H", "2i", 0.3647, 0.543, 0.879], ["H", "2i", 0.3799, 0.6956, 0.4552], ["H", "2i", 0.3624, 0.7771, 0.1], ["H", "2i", 0.4434, 0.1587, 0.3552]], "relaxed_in": "r²SCAN+rVV10", "starting_structure": "a measured one from the Crystallography Open Database"}, "ground_state": {"method": "r²SCAN+rVV10", "program": "dft", "energy_above_hull_meV_per_atom": 85, "magnetic_order": "antiferromagnetic"}, "notes_on_the_results": {"notes": ["In the calculated order, spins are opposed in all of the Mn–Mn pairs at 2.81 Å. The real crystal's pattern can be another.", "It isn't an altermagnet, since an inversion takes one spin's atoms to the other's, which makes the two spins' bands the same at every k-point. None of the orders that were searched is one.", "The remaining notes are on the crystal's structure and ground state.", "Its volume ends 8% smaller than in the measured structure from which it began. The calculation leaves out thermal and zero-point expansion."]}}